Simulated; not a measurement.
{"formula": "Hg3(AsO4)Br", "space_group": "P2_13", "property": "spin–orbit splittings at the band edges", "method": {"name": "r²SCAN with spin–orbit coupling", "program": "dft", "known_error": "In our tests on 11 semiconductors with no atom heavier than tellurium, r²SCAN's split-off energies were typically 5% under the measured ones (in Carrier and Wei, arXiv:cond-mat/0403409), while its gaps are usually too narrow, and its spin splittings have had only one test against measurement (Sakano et al., arXiv:1205.3005)."}, "notes": ["The bands, and so the gap, were made self-consistent with spin–orbit coupling, with no atom moved.", "Coordinates of k are in the reciprocal axes of the conventional cell.", "The remaining notes are on the crystal's structure and ground state.", "The gap in r²SCAN is typically 20 to 30% too narrow, by our tests."], "values": {"r²SCAN_gap_without_the_coupling_eV": 2.34, "r²SCAN_gap_with_the_coupling_eV": 2.28, "valence_top_at": "near k = (0.33, 0, 0)", "conduction_bottom_at": "near k = (0.31, 0.31, 0.29)", "valence_spin_splitting_meV": 47, "conduction_spin_splitting_meV": 5}, "structure": {"cell": {"a": 8.528}, "sites": [["Hg", "12b", 0.058, 0.3984, 0.3573], ["As", "4a", 0.4826, 0.4826, 0.4826], ["O", "4a", 0.3689, 0.3689, 0.3689], ["O", "12b", 0.1034, 0.125, 0.3981], ["Br", "4a", 0.7393, 0.7393, 0.7393]], "relaxed_in": "r²SCAN", "starting_structure": "a measured one from the Crystallography Open Database"}, "ground_state": {"method": "r²SCAN", "program": "dft", "energy_above_hull_meV_per_atom": 0, "magnetic_order": "none"}, "notes_on_the_results": {"notes": ["Without the coupling, neither edge is a threefold level that lies clear of the other bands, so no split-off energy is given.", "Spins at the valence edge: the band's two branches lie 47 meV apart. The edge lies 0.123 Å⁻¹ from X, where time reversal makes them meet, and 30 meV higher than the band there. The mean of the two branches is higher at the edge too, and without the coupling the edge already lies 0.12 Å⁻¹ from X. So it has been moved by something besides the splitting, and no linear coefficient describes it. Close to X the band's branches part by 2αk, with α of 0.46 eV Å along [1 0 0] and next to nothing across it, which doesn't count as the edge's.", "Spins at the conduction edge: the band's two branches lie 4.7 meV apart. The edge is a valley away from the k-points at which time reversal makes them meet, so it has no linear coefficient."]}, "run_times": {"this_property": ["r²SCAN+SOC single point with band energies (36 atoms, 3×3×3 k-mesh, with a search for the band edges over many further k-points): 3.4 min on 16 vCPUs (AMD EPYC)."]}}